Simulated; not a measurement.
{"formula": "AgSeH", "space_group": "Aem2", "property": "spin–orbit splittings at the band edges", "method": {"name": "r²SCAN with spin–orbit coupling", "program": "dft", "known_error": "In our tests on 11 semiconductors with no atom heavier than tellurium, r²SCAN's split-off energies were typically 5% under the measured ones (in Carrier and Wei, arXiv:cond-mat/0403409), while its gaps are usually too narrow, and its spin splittings have had only one test against measurement (Sakano et al., arXiv:1205.3005)."}, "notes": ["The bands, and so the gap, were made self-consistent with spin–orbit coupling, with no atom moved.", "Coordinates of k are in the reciprocal axes of the conventional cell.", "The remaining notes are on the crystal's structure and ground state.", "r²SCAN+rVV10 puts Cu's and Ag's filled d levels too high, so such a compound's gap is typically 0.6 to 1.1 eV too narrow, and can close."], "values": {"r²SCAN_gap_without_the_coupling_eV": 1.29, "r²SCAN_gap_with_the_coupling_eV": 1.28, "valence_top_at": "zone-boundary point k = (0.5, 0, 0)", "conduction_bottom_at": "near k = (0.01, 0, 1)", "valence_spin_splitting_meV": 0, "valence_spin_splitting_coefficient_α_eV_Å": 0.08, "conduction_spin_splitting_meV": 0, "conduction_spin_splitting_coefficient_α_eV_Å": "under 0.05"}, "structure": {"cell": {"a": 6.828, "b": 5.921, "c": 5.935}, "sites": [["Ag", "4a", 0, 0, 0], ["H", "4c", 0.3371, 0.25, 0.2321], ["Se", "4c", 0.2976, 0.25, 0.9881]], "relaxed_in": "r²SCAN+rVV10", "starting_structure": "a calculated one from the Alexandria database"}, "ground_state": {"method": "r²SCAN+rVV10", "program": "dft", "energy_above_hull_meV_per_atom": 41, "magnetic_order": "none"}, "notes_on_the_results": {"notes": ["Without the coupling, neither edge is a threefold level that lies clear of the other bands, so no split-off energy is given.", "Spins at the valence edge: the band's two branches lie within 1 meV of each other. Near the zone-boundary point k = (0.5, 0, 0) they part by 2αk, with a linear coefficient α of 0.08 eV Å along [0 1 0] and next to nothing across it. The spins keep mostly to one axis, along [1 0 0]. Their component along it makes up 100% of their squared length, with each direction of k weighted by its splitting squared. Rashba's pattern makes up 44% of the spins' squared length, with the same weights.", "Spins at the conduction edge: the band's two branches lie within 1 meV of each other. Near the zone-boundary point k = (0, 0, 1) they have no splitting that is linear in k, or one with a coefficient under 0.05 eV Å. The fit gives about 0.018, which is too small to be resolved here."]}, "run_times": {"this_property": ["r²SCAN single point, 2 runs (6 atoms): 5 s (72 k-points) and 11 s (300 k-points) on 4 vCPUs (Intel Xeon).", "r²SCAN single point with band energies, 2 runs (6 atoms, 72 k-points): 8 s (bands at 23 k-points) and 13 s (bands at 101 k-points) on 4 vCPUs (Intel Xeon).", "r²SCAN+SOC single point with band energies (6 atoms, 72 k-points, with a search for the band edges over many further k-points): 13 s on 16 vCPUs (Intel Xeon).", "Together these used 5.9 vCPU-minutes."]}}